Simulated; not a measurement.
{"formula": "Ag5ZnGa2", "space_group": "Immm", "property": "optical response and colour of a metal", "method": {"name": "r²SCAN", "program": "dft", "known_error": "In our tests on 21 metals, its reflectance near 633 nm missed the measured one by 4 percentage points in the median, but by 19 to 28 in copper, TiN and AuAl₂, and in an earlier test by 38 in VN."}, "notes": ["The spectrum is that of independent particles, without local fields or spin–orbit coupling. The free electrons' damping isn't calculated, but taken as 0.1 eV. The transitions between bands are smeared by 0.1 eV, and their lifetimes, which would smooth peaks and dips, are left out.", "A reflectance is a flat surface's at normal incidence, and the colour is that of its mirror reflection in daylight. They and ε are means over polarisations. The film is free-standing and has that mean ε, and the sunlight is AM1.5G. The sphere is far smaller than the wavelength, and a value for a range is a mean over photon energy.", "r²SCAN puts the filled d bands of Ag too high, so any transitions from them begin too low, in a true metal by some tenths of an eV.", "The lowest plasmon is taken as the first energy at which ε₁ rises through zero with an ε₂ under 2, or under 5 if that zero is sharp. The strongest peak of energy loss can lie far higher. Over 8 eV ε₁ often grazes zero, so the plasmon can be many eV wide, and another zero could have counted. Its energy hasn't been tested against measurement."], "structure": {"cell": {"a": 2.999, "b": 7.168, "c": 12.794}, "sites": [["Ag", "2a", 0, 0, 0], ["Ag", "8l", 0, 0.2187, 0.3771], ["Zn", "2d", 0.5, 0, 0.5], ["Ga", "4i", 0, 0, 0.2111]], "relaxed_in": "r²SCAN", "starting_structure": "a calculated one from the Alexandria database"}, "values": {"unscreened_plasma_energy_of_free_electrons_eV": 6.95, "least_unscreened_plasma_energy_over_polarisations_eV": 5.9, "polarisation_of_plasmon_and_onset": "along c", "lowest_plasmon_eV": 9.46, "interband_onset_eV": null, "reflectance_percent": {"450 nm": 74, "550 nm": 76, "633 nm": 77, "650 nm": 77}, "permittivity_at_633_nm": {"ε1": -20, "ε2": 18}, "interband_ε2": {"0.5 eV": 94, "0.75 eV": 58, "1 eV": 45, "1.25 eV": 30, "1.5 eV": 24, "2 eV": 17, "3 eV": 7.2, "5 eV": 3.2}, "plasmonic_quality_−ε1/ε2_at_633_nm": 1.1, "colour_CIELAB": {"L*": 90, "a*": -1, "b*": 2, "C*": 2}, "sunlight_absorbed_by_an_opaque_piece_percent": 20, "daylight_through_a_10_nm_film_percent": 22, "width_of_hyperbolic_range_eV": 0.0, "absorption_of_a_small_sphere_in_water_um2_per_um3": {"400 to 700 nm": 13, "700 to 1350 nm": 2.4}, "mean_interband_ε2_from_800_to_2500_nm": 46}, "ground_state": {"method": "r²SCAN", "program": "dft", "energy_above_hull_meV_per_atom": 84, "magnetic_order": "none"}, "notes_on_the_results": {"notes": ["The free electrons' plasma energy is 6.95 eV (7.4 along a, 5.9 along b and 7.5 along c). The plasmon is given for light polarised along c, where the crystal conducts best. With the transitions between bands, the lowest plasmon lies at 9.46 eV, where that polarisation's ε₁ rises through zero and ε₂, with the free electrons' part, is 1.8.", "For light polarised along c, the ε₂ of the transitions between bands is already over 1 at 0.3 eV, the lowest energy that is looked at, so no onset is given. A clear window, in which it stays under 1 just above the plasmon, is looked for only where the plasmon lies under 5 eV.", "At 633 nm, depending on the polarisation, it reflects 78% along a, 71% along b and 80% along c, a contrast of 9 points.", "Between 0.5 and 5 eV, a small sphere of it in water absorbs with its most prominent peak at 4.52 eV, where its cross-section for each volume is 150 μm² per μm³ and ε is −2.9 + 2.7i for the polarisation that absorbs most. The sphere's plasmon needs ε₁ near −3.5 and a small ε₂."]}, "run_times": {"this_property": ["r²SCAN single point with independent-particle optics (8 atoms, 480 k-points, 240-point k-mesh for the optics, 110 bands, k·p interpolation between the k-points): 4.0 min on 4 vCPUs (Intel Xeon)."]}}